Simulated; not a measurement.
{"formula": "Ca3(BH4)3(BO3)", "space_group": "Cmc2_1", "property": "Seebeck coefficient against doping and temperature", "of": {"carriers": "electrons"}, "method": {"name": "Boltzmann equation at a constant relaxation time, on r²SCAN's bands with spin–orbit coupling", "program": "The DFT code and BoltzTraP2 26.3.1", "known_error": "In our only tests with gaps over 1 eV in r²SCAN, on three oxides and TiCoSb, whose gaps reach 2.2 eV, it fell short of all 14 measured coefficients, typically by a third. Our checks add no k-points between the lines that a note describes, so a value can occasionally be off by several times what they show, above all where many bands cross near an edge, as in a supercell."}, "notes": ["Each mass is that of one parabolic band with as many electrons and the same conductivity or Seebeck coefficient.", "The values without an axis are for grains of all orientations side by side.", "While one sign of carrier conducts, the coefficient depends on how the relaxation time changes with energy, and not on its length. The second set of values has scattering in proportion to the density of states, which in doped crystals missed measurements by more, nearly always falling short, and sometimes had the wrong sign.", "The highest power factor is sought among the dopings of 10¹⁷ to 10²¹ per cm³ that give the coefficient the carriers' own sign, and leave the Fermi level within 0.5 eV of the gap.", "Doping only moves the Fermi level in the static crystal's bands, which is crude at 10²¹ per cm³. Phonon drag and polarons are left out, and whether the crystal can be so doped or so heated isn't calculated.", "The remaining notes are on the crystal's structure and ground state.", "The gap in r²SCAN is typically 20 to 30% too narrow, by our tests."], "structure": {"cell": {"a": 8.937, "b": 7.999, "c": 11.748}, "sites": [["Ca", "4a", 0, 0.0793, 0], ["Ca", "8b", 0.2318, 0.2217, 0.2684], ["H", "4a", 0, 0.3508, 0.7928], ["H", "4a", 0, 0.4105, 0.3339], ["H", "8b", 0.1088, 0.4879, 0.1932], ["H", "8b", 0.1245, 0.2405, 0.4523], ["H", "8b", 0.1623, 0.3356, 0.979], ["H", "8b", 0.1799, 0.1238, 0.5945], ["H", "8b", 0.2442, 0.3575, 0.5643], ["B", "4a", 0, -0.001, 0.7758], ["B", "4a", 0, 0.4931, 0.754], ["B", "8b", 0.2235, 0.2213, 0.5216], ["O", "4a", 0, 0.1233, 0.1932], ["O", "8b", 0.1329, 0.0485, 0.8241]], "relaxed_in": "r²SCAN", "starting_structure": "a calculated one from the Materials Project"}, "values": {"net_doping_per_cm3": [1e+18, 1e+19, 1e+20, 1e+21], "seebeck_coefficient_microvolt_per_K": {"300 K": [-489, -294, -120, -31], "600 K": [-581, -383, -195, -63], "900 K": [-637, -439, -246, -91]}, "seebeck_coefficient_with_scattering_by_density_of_states_microvolt_per_K": {"300 K": [-441, -247, -82, 4], "600 K": [-526, -329, -143, -9], "900 K": [-575, -377, -185, -27]}, "seebeck_coefficient_by_axis_microvolt_per_K": {"a": {"300 K": [-489, -294, -120, -29], "600 K": [-580, -383, -194, -62], "900 K": [-636, -438, -245, -92]}, "b": {"300 K": [-490, -295, -122, -33], "600 K": [-583, -385, -197, -70], "900 K": [-641, -444, -252, -104]}, "c": {"300 K": [-488, -293, -120, null], "600 K": [-580, -383, -195, null], "900 K": [-635, -437, -244, null]}}, "conductivity_over_relaxation_time_1e18_per_ohm_m_s": {"300 K": [0.029, 0.29, 2.8, 20], "600 K": [0.027, 0.27, 2.6, 19], "900 K": [0.024, 0.24, 2.3, 18]}, "conductivity_over_relaxation_time_by_axis_1e18_per_ohm_m_s": {"a": {"300 K": [0.03, 0.29, 2.8, 20], "600 K": [0.027, 0.27, 2.6, 19], "900 K": [0.024, 0.24, 2.3, 17]}, "b": {"300 K": [0.019, 0.18, 1.8, 13], "600 K": [0.017, 0.17, 1.7, 13], "900 K": [0.016, 0.16, 1.5, 12]}, "c": {"300 K": [0.04, 0.39, 3.8, null], "600 K": [0.036, 0.36, 3.5, null], "900 K": [0.032, 0.32, 3.1, null]}}, "fermi_level_above_the_conduction_band_bottom_eV": {"300 K": [-0.08, -0.02, 0.07, 0.31], "600 K": [-0.22, -0.1, 0.04, 0.29], "900 K": [-0.39, -0.21, -0.01, 0.27]}, "conductivity_mass_in_electron_masses": {"300 K": [0.96, 0.97, 1.0, 1.4], "600 K": [1.0, 1.1, 1.1, 1.5], "900 K": [1.2, 1.2, 1.2, 1.6]}, "seebeck_mass_in_electron_masses": {"300 K": [0.97, 0.97, 0.97, 1.0], "600 K": [0.98, 0.98, 0.99, 1.1], "900 K": [1.0, 1.0, 1.0, 1.1]}, "highest_power_factor_over_relaxation_time_1e10_W_per_m_K2_s": {"300 K": 4.1, "600 K": 11, "900 K": 18}, "doping_at_that_power_factor_per_cm3": {"300 K": 8e+19, "600 K": 2e+20, "900 K": 4e+20}, "seebeck_coefficient_at_that_power_factor_microvolt_per_K": {"300 K": -138, "600 K": -143, "900 K": -152}, "gap_of_these_bands_eV": 5.22}, "ground_state": {"method": "r²SCAN", "program": "dft", "energy_above_hull_meV_per_atom": 0, "magnetic_order": "none"}, "notes_on_the_results": {"notes": ["The bands have a gap of 5.22 eV, against a gap of 5.22 eV without spin–orbit coupling.", "Within 0.3 eV of their bottom, the conduction bands have minima at Γ (one valley).", "The sums count the calculated bands' states within 1.2 eV of the band edges, with BoltzTraP2's limit on the Fermi function's argument (fd._FD_XMAX) set to 60. For the second set, our script finds the mean squared velocity at each energy in bins of 0.005 meV, on up to eight randomly shifted k-meshes.", "BoltzTraP2 interpolated the bands from 297 k-points that symmetry leaves distinct, and misses further points near the edges by about 1 meV. The crystal's lattice planes lie up to 11.7 Å apart, so each k-point near a band edge was put on a line of 16 across the zone, at right angles to those planes. As a check, the sums were repeated with lines of half as many, and with a Fourier series that is smoother from one line to the next, each time with other random shifts. That changes the given tables of Seebeck coefficients and conductivities by 5% or less, with a coefficient's size taken as at least 86 μV/K and at most 500. Any that it changes by over 5%, or doesn't give, is null, as is an axis's coefficient wherever its conductivity is. So is any mass or power factor that rests on one, or itself changes by over 10%, or whose best doping isn't settled."]}, "run_times": {"this_property": ["r²SCAN+SOC single point with band energies, 3 runs (44 atoms, 32 k-points): from 25 s (bands at 4 k-points) to 88 s (bands at 52 k-points) on 16 vCPUs (AMD EPYC), summing to 2.8 min.", "r²SCAN+SOC single point with band energies (44 atoms, 32 k-points, bands at 244 k-points): 7.9 min on 16 vCPUs (Intel Xeon).", "BoltzTraP2, band interpolation and Boltzmann transport, 3 runs (44 atoms, 34 bands): from 24 s (163 irreducible k-points) to 31 s (297 irreducible k-points) on 4 vCPUs (AMD EPYC), summing to 83 s.", "BoltzTraP2, band interpolation and search for valleys (44 atoms, 34 bands, 59 irreducible k-points): 2 s on 4 vCPUs (Intel Xeon).", "Together these used 3.0 vCPU-hours."]}}